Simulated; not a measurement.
{"formula": "Ca2Ge7O16", "space_group": "P-4b2", "property": "point defect", "of": {"defect": "V on Ge's site", "site": ["Ge", "4g", 0.3664, 0.8664, 0]}, "method": {"name": "HSE06 supercell at one k-point, with the atoms relaxed from where r²SCAN left them after a search in PBEsol, and corrected for its size, with r²SCAN's changes of energy in a larger supercell of 200 atoms", "program": "VASP 6.6.1, with our DFT code for the band gap and the permittivities, and pydefect 0.10.1 for the correction", "known_error": "Twelve levels of V to Ni in five semiconductors, none an oxide or halide, lay 0.2 eV too near the valence band on average and up to 0.75; those tests had no larger supercell and no relaxation in the hybrid."}, "notes": ["Where V has a partly filled d or f shell, its levels are less sure, since its starting structures and spins come from semilocal functionals, and a hybrid too can misplace such a shell.", "Only the nearest neighbours are listed, so longer bonds may be left out. An element's sites are numbered in the order in which the structure lists them.", "The remaining notes are on the crystal's structure and ground state.", "The gap in r²SCAN is typically 20 to 30% too narrow, by our tests."], "caution": "Some of these results are doubtful; see the notes after them.", "structure": {"cell": {"a": 11.372, "c": 4.651}, "sites": [["Ca", "4g", 0.1648, 0.6648, 0], ["Ge", "2d", 0, 0.5, 0.5], ["Ge", "4g", 0.3664, 0.8664, 0], ["Ge", "8i", 0.0666, 0.1875, 0.4904], ["O", "8i", 0.001, 0.3833, 0.2519], ["O", "8i", 0.0279, 0.2806, 0.7759], ["O", "8i", 0.0678, 0.8598, 0.3387], ["O", "8i", 0.1698, 0.2343, 0.2311]], "relaxed_in": "r²SCAN", "starting_structure": "a measured one from the Crystallography Open Database"}, "values": {"host_band_gap_eV": 5.1, "stable_charges": [1, 0, -1], "transition_levels": [{"charges": "+1/0", "above_valence_band_eV": 1.71, "below_conduction_band_eV": 3.4}, {"charges": "0/-1", "above_valence_band_eV": 3.5, "below_conduction_band_eV": 1.61}], "capture_of_a_carrier": {"charge_before": 1, "captures": "electron", "zero_phonon_line_eV": 3.4, "relaxation_energy_eV": 1.03, "mean_phonon_energy_meV": 86, "huang_rhys_factor": 12.0, "classical_barrier_to_nonradiative_capture_eV": 1.37, "emission_peak_if_radiative_eV": 2.37, "emission_width_at_300_K_eV": 0.73}}, "ground_state": {"method": "r²SCAN", "program": "our DFT code", "energy_above_hull_meV_per_atom": 2, "magnetic_order": "none"}, "notes_on_the_results": {"notes": ["Charges from +1 to −1 were calculated, in a supercell of 100 atoms whose images lie 9.3 Å apart. There, at one mean-value k-point, away from Γ, VASP relaxed 50 defect structures with PBEsol, and then, with r²SCAN, the best at each charge that the defect held. A relaxation stops, often at its first step in the second functional, once it is predicted to gain under 4 meV more in the first or 8 meV in the second, and that gain is counted. One that runs out of steps may have up to 50 meV left. The size correction (after Kumagai and Oba) uses a static permittivity of 9.4 to 9.6 by axis. Each of three sites of Ge had its own search through the charges. The numbers here are for the site Ge2, on which the defect costs least in r²SCAN, to within 0.05 eV, at a charge of 0.", "VASP then relaxed the perfect cell and three of the defect's structures in HSE06, on the same lattice. The perfect cell's atoms moved by up to 0.02 Å, which gained 0.05 eV, and the defect's structures were given the same moves beforehand. The valence-band top is the perfect cell's highest level, moved by r²SCAN's step from its k-point to the true top. The gap of 5.10 eV is HSE06's by our DFT code on r²SCAN's structure, plus the 0.05 eV by which relaxing widened it at the cell's k-point.", "With r²SCAN, VASP also relaxed the states that are stable or nearly so in a larger supercell, of 200 atoms whose images lie 14.7 Å apart, and corrected them likewise. That changed their energies by −0.03 eV at +1, 0.00 eV at 0 and −0.03 eV at −1. HSE06 wasn't run in that cell, and its energies at those charges are given the same changes.", "As the Fermi level rises through the gap, the defect's charge goes from +1 to 0, then −1. (+1/0) lies 1.71 eV above the valence-band top and 3.40 eV below the conduction-band bottom. (0/−1) lies 3.50 eV above the valence-band top and 1.61 eV below the conduction-band bottom.", "Counting from the valence-band top, the study from r²SCAN's energies, in HSE06's gap of 5.05 eV on r²SCAN's structure, has (+1/0) at 2.33 eV; (0/−1) at 3.86 eV.", "At a charge of +1, it has 6 O at 1.83 to 1.88 Å, where Ge had 6 O at 1.86 to 1.92 Å. At a charge of 0, with one unpaired electron and 90% of the atoms' spin on one V, it has 6 O at 1.86 to 2.04 Å, where Ge had 6 O at 1.86 to 1.92 Å. At a charge of −1, with two unpaired electrons and 95% of the atoms' spin on one V, it has 6 O at 1.93 to 2.07 Å, where Ge had 6 O at 1.86 to 1.92 Å.", "The defect's own relaxation in HSE06 gained 0.02 eV at +1, 0.01 eV at 0 and 0.01 eV at −1.", "At a charge of +1 the defect can capture an electron from the conduction-band bottom, which frees 3.40 eV. The atoms then move, by 2.9 amu^½ Å in mass-weighted distance, and give 1.03 eV to phonons, so the emission peaks at 2.37 eV. Of that relaxation, 0.36 eV is the correction for the cell's size, mostly for the ions' polarisation beyond it. The motion and its forces are only those within the cell. By the forces that set off that motion, the phonons' mean energy is 86 meV, and so the Huang–Rhys factor is 12. That makes the band 0.70 eV wide at half its height in the cold, and 0.73 eV at 300 K. The two states' parabolas cross 1.4 eV up, which is the classical barrier to capture without light. Any error in HSE06's gap passes into these energies. Stiff modes rule the phonons' mean energy, so the Huang–Rhys factor is a lower bound. This isn't the light of a transition within V's own d or f shells, which wasn't calculated. In our one test, HSE06 put the emission of C in GaN 0.6 eV too low.", "The levels on the other sites are only for information, and are from r²SCAN's energies in the first supercell, counted from HSE06's valence-band top. On Ge3 it costs 0.49 eV less in mid-gap, and has (+1/0) at 3.11 eV; (0/−1) at 4.18 eV. On Ge1 it costs 0.42 eV less in mid-gap, and has (+1/0) at 3.02 eV; (0/−1) at 4.54 eV.", "HSE06 often makes so wide a gap too narrow, by a few tenths of an eV or, in the widest, by over 2 eV, so levels may lie further from one edge or both than is given, and one just inside the true gap may be missed."]}, "run_times": {"this_property": ["Our DFT code, r²SCAN single point (50 atoms, 16 k-points): 20 s on 4 vCPUs (AMD EPYC).", "Our DFT code, HSE06 single point with band energies (50 atoms, 8 k-points, bands at 3 k-points): 2.9 min on 16 vCPUs (AMD EPYC).", "Our DFT code, r²SCAN single point with band energies (50 atoms, 32 k-points, bands at 4 k-points): 15 s on 16 vCPUs (AMD EPYC).", "Our DFT code, r²SCAN DFPT Γ-point phonons, permittivity and Born charges with their ground state (50 atoms, 16 k-points, further k-points of its own for the field's response): 3.5 min on 16 vCPUs (AMD EPYC).", "pydefect, finite-size charge corrections, 50 runs: 2 to 4 s each on 4 vCPUs, summing to 2.0 min.", "Its runs, timed or not, include those on the perfect crystal, and the semilocal search for the defect's structures."]}}